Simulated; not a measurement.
{"subject": "Diffusion of one Cu adatom on monolayer WS₂", "series": ["Adatoms on monolayer WS₂, in which the adatom changes", "Cu adatoms on free-standing monolayers, in which the monolayer changes"], "substrate": "The cell has W₁₆S₃₂ and one adatom, in 12.68 × 12.68 Å at 60°, and is 18.6 Å high. The sheet is free-standing, with no atom held, and its unstrained r²SCAN+rVV10 lattice constant is 3.170 Å. The clean slab was relaxed in each semilocal method, also from one random shake, which found nothing lower by over 0.02 eV.", "method": {"r²SCAN+rVV10": "Plane-wave PAW in our DFT code, with a cutoff of 450 eV (the middle of a smooth one), 2 × 2 k-points centred on Γ, Gaussian smearing of 0.01 eV extrapolated to zero, and a dipole correction. Spin is collinear, with a free moment. Each site and saddle is converged to 0.03 eV/Å on DFT's own forces, and each saddle's DFT curvature along its path is negative or nearly zero, unless a doubt says otherwise. Forces had an SCF tolerance of 1e-6 eV an atom, which is looser than the default. Each energy had the default, and the program's search for lower electronic states.", "rev-vdW-DF2": "Converged in the same way at its own lattice constant (+0.1%), with a cutoff of 420 eV. Its points began at r²SCAN+rVV10's, and it had no search of its own for other sites or paths.", "PBEsol": "Converged in the same way at its own lattice constant (-0.8%), with a cutoff of 420 eV. Its points began at r²SCAN+rVV10's, and it had no search of its own for other sites or paths.", "HSE06+D3(BJ)": "Single points on r²SCAN+rVV10's structures, at 420 eV, with the search for lower electronic states. D3 has its published weights, under which its coefficients can jump along a path, so the barriers are HSE06's without it. Only each route's highest saddle was repeated.", "search": "The learned potential PET-MAD-S v1.6.0 and then PET-OMAD-S v1.0.0, corrected to this case's 14 r²SCAN+rVV10 points, proposed the structures. From 6 unlike places it found 2 sites and traced 3 paths between sites. Exchange with the surface's atoms isn't covered. Every energy here is DFT's, but which sites a saddle joins, and the stability of each point in other directions, rest on that corrected potential.", "left_out": "The energies have no zero-point or thermal part, and no spin–orbit coupling. The cell is neutral, and the surface has no defects but those named."}, "known_errors": ["Against 87 measured barriers on flat faces, mostly of metals, r²SCAN+rVV10's median error is 26% (0.08 eV), more often too high than too low, which misses our mark of 20%. Between cases that share an adatom or a substrate and differ by over 0.1 eV, it has the right order in 169 of 186 pairs, with a mean error of 47% of the mean difference. The measurements have errors too, and those of different laboratories sometimes differ severalfold. Only 9 of them aren't on metals (Ge(001), Si(001), TiO2(110), graphene), and there the median error is 31% (0.09 eV), or 26% in PBEsol.", "Against 26 measured adsorption energies of metal atoms, nearly all on metals, r²SCAN+rVV10's median error is 26% (0.53 eV; always guessing the measured median gives 15%), and it binds too strongly in 21. That misses our mark of 10%.", "A harder search from other starts, begun on another potential, was made for 10 random cases of this sort. It changed 1 of 8 barriers by over 0.03 eV (+0.03 eV), and 1 more had a value in only one of the searches. Rearranged structures are only met by chance, and it met one over 0.1 eV below the usual search's lowest in none of those cases. In one its lowest site was 0.4 eV (15%) higher.", "In 5 random cases on sheets, a wider cell changed barriers by a mean of 0.01 eV (2% of their mean size) and at most 0.02 eV, and adsorption energies by a mean of 0.03 eV (1% of their mean size) and at most 0.08 eV. In 1 case the larger cell gave no barrier."], "meanings": "An adsorption energy is from the clean slab and the free atom, and is negative where the atom binds. A barrier for hopping is the highest saddle on the lowest route that was found from the adatom's lowest site to a copy of it, less that site's energy. A structure counts as rearranged, and not as a site, if an atom of the slab has left its place, or if the adatom lies over 2 Å below where it would touch the slab from above (by covalent radii).", "energies_eV": {"barrier for hopping, in the easiest direction": {"r²SCAN+rVV10": 0.253, "rev-vdW-DF2": 0.16, "PBEsol": 0.286, "HSE06": 0.108}, "adsorption energy": {"r²SCAN+rVV10": -1.448, "rev-vdW-DF2": -1.121, "PBEsol": -1.517, "HSE06+D3(BJ)": -1.093}}, "agreement_between_methods": ["The barrier for hopping spans 0.178 eV among these 4 methods, or 88% of their mean size.", "The adsorption energy spans 0.424 eV among these 4 methods, or 33% of their mean size.", "They agree on the sign of each energy that more than one of them gives."], "second_code": "r²SCAN+rVV10 single points in VASP, on our DFT code's structures in that functional, at 600 eV and with its own PAW datasets, put the barrier for hopping in the easiest direction at 0.248 eV. That is -0.005 eV (-2%) from our DFT code's, and VASP's largest force on a free atom is 0.04 eV/Å.", "rates_per_second": {"about": "At 25, 100, 250 and 400 °C, for crossing one copy of that saddle from the site that its barrier counts from, by transition-state theory with no tunnelling or recrossing. Every method takes r²SCAN+rVV10's prefactors, which treat the adatom alone, on a held slab, as a quantum harmonic oscillator. The prefactors haven't been checked against measurements, and an error of 0.1 eV in a barrier changes a rate 49-fold at 25 °C and 5.6-fold at 400 °C.", "hopping, in the easiest direction": {"prefactor": "4.7e12, 4.7e12, 4.6e12, 4.6e12 (from vibrations of 3.8, 3.8 and 4.3 THz at the site, and 3.3 and 4.0 THz across the saddle)", "note": "The barrier is under 3 kT from 250 °C in HSE06, and from 400 °C in rev-vdW-DF2. The motion is then no longer by separate hops, and the rate is only a scale.", "r²SCAN+rVV10": "2.5e8, 1.8e9, 1.7e10, 5.9e10", "rev-vdW-DF2": "9.3e9, 3.2e10, 1.3e11, 2.9e11", "PBEsol": "6.9e7, 6.4e8, 8.1e9, 3.3e10", "HSE06": "7.0e10, 1.6e11, 4.2e11, 7.2e11", "fastest_over_slowest": "1.0e3, 2.5e2, 52, 22"}}, "routes_in_r²SCAN+rVV10": {"barrier for hopping, in the easiest direction": "Routes of this height span the whole plane. On the corrected potential one of them has 2 moves, of 1.8 and 1.8 Å, and advances by (3.2, 0.0) Å."}, "sites_and_saddles_in_r²SCAN+rVV10": {"lowest site": {"place": "the site above W", "nearest_neighbours_A": "3 S at 2.25, 1 W at 2.83", "height_over_the_clean_slab's_outermost_atom_A": 1.29, "most_displaced_atom_of_the_slab": "S, by 0.06 Å", "adatom's_Bader_charge_e": 0.36, "adatom's_Hirshfeld_moment_muB": 0.38, "cell's_moment_muB": 1.0, "highest_filled_and_lowest_empty_level_at_the_sampled_k_points_from_the_vacuum_eV": {"r²SCAN+rVV10": [-4.29, -3.83], "HSE06+D3(BJ)": [-4.08, -3.48]}, "atoms_around_the_adatom_A": "Cu 0.00 0.00 0.00; S 0.00 -1.88 -1.25; S 1.63 0.94 -1.25; S -1.63 0.94 -1.25; W 0.00 0.00 -2.83; S 0.00 3.67 -1.28; S 3.18 -1.84 -1.28; S -3.18 -1.84 -1.28"}, "saddle of the hop": {"energy_over_the_lowest_site_eV": 0.253, "place": "0.8 Å from a hexagon's centre", "nearest_neighbours_A": "2 S at 2.26, 1 S at 3.04, 1 S at 3.31, 1 W at 3.33", "height_over_the_clean_slab's_outermost_atom_A": 1.61, "most_displaced_atom_of_the_slab": "S, by 0.03 Å", "adatom's_Bader_charge_e": 0.3, "adatom's_Hirshfeld_moment_muB": 0.43, "cell's_moment_muB": 1.0, "highest_filled_and_lowest_empty_level_at_the_sampled_k_points_from_the_vacuum_eV": {"r²SCAN+rVV10": [-4.39, -3.93], "HSE06+D3(BJ)": [-4.18, -3.57]}, "adatom's_rough_share_of_the_motion_along_the_path": 0.98, "atoms_around_the_adatom_A": "Cu 0.00 0.00 0.00; S 0.68 1.45 -1.58; S -0.92 -1.32 -1.58; S 2.24 -1.29 -1.59; S -2.51 1.45 -1.60; W -0.92 0.53 -3.16; W 2.25 0.54 -3.16; W 0.66 -2.21 -3.16"}, "other site 1": {"energy_over_the_lowest_site_eV": 0.176, "place": "a hexagon's centre", "nearest_neighbours_A": "3 S at 2.33", "height_over_the_clean_slab's_outermost_atom_A": 1.48, "most_displaced_atom_of_the_slab": "S, by 0.04 Å", "adatom's_Bader_charge_e": 0.37, "adatom's_Hirshfeld_moment_muB": 0.35, "cell's_moment_muB": 1.0, "highest_filled_and_lowest_empty_level_at_the_sampled_k_points_from_the_vacuum_eV": {"r²SCAN+rVV10": [-4.31, -3.94]}, "atoms_around_the_adatom_A": "Cu 0.00 0.00 0.00; S 1.59 -0.92 -1.44; S -1.59 -0.92 -1.44; S 0.00 1.83 -1.44; W 1.58 0.91 -3.02; W 0.00 -1.83 -3.02; W -1.58 0.91 -3.02; S 0.00 -3.67 -1.47; S 3.18 1.84 -1.47; S -3.18 1.84 -1.47"}}, "clean_surface": {"band_edges_on_a_Γ_centred_3x3_mesh_from_the_vacuum_eV": {"r²SCAN+rVV10": [-5.95, -3.98], "HSE06+D3(BJ)": [-6.12, -3.79]}, "the_same_at_the_k_points_of_the_adatom's_runs,_which_can_miss_the_edges": {"r²SCAN+rVV10": [-5.98, -3.7], "HSE06+D3(BJ)": [-6.19, -3.47]}}, "free_atom": {"moment_muB": {"r²SCAN+rVV10": 1.0, "rev-vdW-DF2": 1.0, "PBEsol": 1.0, "HSE06+D3(BJ)": 1.0}}, "run_times": ["r²SCAN+rVV10 scan of a sheet's lattice constant in our DFT code (3 atoms): 13 s on 8 vCPUs (AMD EPYC).", "r²SCAN+rVV10 relaxation of a clean slab in our DFT code (48 atoms): 66 s on 16 vCPUs (AMD EPYC).", "search for sites and paths on the learned potential PET-MAD-S v1.6.0 (49 atoms): 80 s on 8 vCPUs (AMD EPYC).", "r²SCAN+rVV10 single points that steer the search in our DFT code, 3 runs (49 atoms): 66 to 114 s each on 16 vCPUs (Intel Xeon, Intel Xeon 6975P-C).", "search for sites and paths on the learned potential PET-OMAD-S v1.0.0, corrected to the DFT points so far, 3 runs (49 atoms): 65 to 128 s each on 8 vCPUs (AMD EPYC).", "r²SCAN+rVV10 points that settle a minimum, and its search for lower states, in our DFT code, 2 runs (49 atoms): 196 to 498 s each on 16 vCPUs (Intel Xeon, Intel Xeon 6975P-C).", "r²SCAN+rVV10 points that settle a saddle, and its search for lower states, in our DFT code (49 atoms): 1,162 s on 16 vCPUs (AMD EPYC 9755).", "r²SCAN+rVV10 single point of a clean slab, with the search for lower states, in our DFT code (48 atoms): 67 s on 16 vCPUs (AMD EPYC).", "r²SCAN+rVV10 states of a free atom in our DFT code (1 atoms): 31 s on 8 vCPUs (AMD EPYC).", "r²SCAN+rVV10 single point of a clean slab, for its band edges, in our DFT code (48 atoms): 16 s on 32 vCPUs (Intel Xeon).", "r²SCAN+rVV10 single points for the adatom's vibrations in our DFT code, 2 runs (49 atoms): 213 to 410 s each on 16 vCPUs (AMD EPYC 9755, Intel Xeon).", "rev-vdW-DF2 scan of a sheet's lattice constant in our DFT code (3 atoms): 23 s on 8 vCPUs (AMD EPYC).", "rev-vdW-DF2 relaxation of a clean slab in our DFT code, 2 runs (48 atoms): 11 to 73 s each on 16 vCPUs (AMD EPYC, Intel Xeon 6975P-C).", "rev-vdW-DF2 single point of a clean slab, with the search for lower states, in our DFT code (48 atoms): 62 s on 16 vCPUs (Intel Xeon).", "rev-vdW-DF2 states of a free atom in our DFT code (1 atoms): 23 s on 8 vCPUs (AMD EPYC).", "rev-vdW-DF2 points that settle a minimum, and its search for lower states, in our DFT code, 2 runs (49 atoms): 131 to 427 s each on 16 vCPUs (AMD EPYC, Intel Xeon).", "rev-vdW-DF2 points that settle a saddle, and its search for lower states, in our DFT code (49 atoms): 97 s on 16 vCPUs (AMD EPYC).", "PBEsol scan of a sheet's lattice constant in our DFT code (3 atoms): 12 s on 8 vCPUs (AMD EPYC).", "PBEsol relaxation of a clean slab in our DFT code, 2 runs (48 atoms): 9 to 92 s each on 16 vCPUs (AMD EPYC, Intel Xeon).", "PBEsol single point of a clean slab, with the search for lower states, in our DFT code (48 atoms): 34 s on 16 vCPUs (AMD EPYC).", "PBEsol states of a free atom in our DFT code (1 atoms): 11 s on 8 vCPUs (AMD EPYC).", "PBEsol points that settle a minimum, and its search for lower states, in our DFT code, 2 runs (49 atoms): 114 to 135 s each on 16 vCPUs (Intel Xeon).", "PBEsol points that settle a saddle, and its search for lower states, in our DFT code (49 atoms): 179 s on 16 vCPUs (Intel Xeon).", "HSE06+D3(BJ) single point of a clean slab, with the search for lower states, in our DFT code (48 atoms): 701 s on 32 vCPUs (AMD EPYC 9755).", "HSE06+D3(BJ) states of a free atom in our DFT code (1 atoms): 22 s on 8 vCPUs (AMD EPYC).", "HSE06+D3(BJ) single point of a clean slab, for its band edges, in our DFT code (48 atoms): 32 s on 32 vCPUs (Intel Xeon).", "HSE06+D3(BJ) single points, with the search for lower states, in our DFT code (49 atoms): 1,716 s on 32 vCPUs (AMD EPYC 9755)."]}